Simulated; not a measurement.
{"series": "Guests put into the same voids of amorphous Ti₄₂Si₈N₅₀, in which only the guest changes", "guest": "Sn", "host": "amorphous Ti₄₂Si₈N₅₀", "what": "One extra Sn atom, put in turn into each cell's roomiest void and the roomiest that lies 4.5 Å or more from that, and the lowest way that was found out of the place in which it comes to rest. That can be the site of a host atom, which it has pushed away. These are single hops, often uphill or with neighbours moving too, and not a path across the film.", "method": "Plane-wave PAW DFT in our DFT code, in neutral cells at the host's own lattice, with a Gaussian smearing of 0.1 eV and no vibrational terms. r²SCAN relaxed the atoms to about 0.025 eV/Å, and ran climbing-image elastic bands to 0.06, at the one k-point (¼, ¼, ¼) and without the program's default test that a top has only one unstable direction. Its energies are single points with a search for lower electronic states, on a shifted 2×2×2 mesh, with a smooth cutoff centred on 510 eV, and are extrapolated to no smearing. PBEsol and RPBE have the same structures, scaled to the host's volume in that functional, with no relaxation or search of their own, so a very low barrier can come out negative. They start from r²SCAN's state, or for a foreign guest from V to Ni afresh, with a moment on it.", "search": "The learned potential PET-MAD-S 1.6 let the guest fall, up to six times, to any lower state that it found within 2 Å or behind a barrier under 0.3 eV. It then pulled it in up to 16 directions until it rested in a well 2 Å or more away, and relaxed up to six of those paths. r²SCAN ran up to four of the lowest. From r²SCAN's start, another learned potential then made bands to up to 32 points around the guest, and r²SCAN ran up to three of the lowest. Where r²SCAN met a lower start, both searches proposed again from there, for up to six rounds in all. r²SCAN's lowest band from the last start that moves the guest 1.8 Å or more is given, with any that ends in a well preferred. In 2 of the voids a like guest's result pointed to a much lower path or site, so its path, or its whole structure with this guest in its place, was tried too, with more rounds from any lower start. ", "definitions": "The solution energy is the cell's with the guest, less the host's and that of an atom of the guest's element. Where the host relaxed to a lower state once the guest was taken out, that state is the reference (host_settled_by_eV). The barrier is the path's top over its start, and the top over the element is the sum of those two. Any settling of the glass along the path counts in its top and end. An element's reference is its crystal, relaxed in each functional: white (β) Sn. A rate is (kT/h) exp(−barrier/kT), with that prefactor assumed, for a guest that is already at the start. It ignores the hop back, and so is no rate of diffusion. Neighbours lie within 0.45 Å of the sum of the two covalent radii. Charges and volumes are Bader's, and are null where the program warned of unstable basins at or beside the guest, and for Be, whose charges proved erratic. Moments are Hirshfeld's, and in a host that is otherwise no magnet a small one on the cell alone may be an artefact. atoms_near lists those within 3.6 Å of the guest, by their x, y and z from it in Å. band is at the one k-point, and gives each image's distance of the guest from its start in Å, and its energy in eV. Of the other bands, an unfinished one was usually stopped as too high, so its top is no saddle, and one to no well ends under 0.05 eV below its top. band's_warnings are the program's own codes. estimated_change_at_a_relaxed_volume_eV comes from the pressures and the bulk modulus, and isn't included in any value.", "lab_check": "This missed its check. It rests on three loose measurements of Cu's activation energy, with a mark of 25% on average. The last probably includes the energy of solution, and our mean top over the element is 58% under it. We found no value that we could use for amorphous Ta–N, Ta–Si–N, Ti–Si–N, W–N or a carbide. In 32 scored cases in metallic glasses the same barrier was on average 53% off, and too low in all. So these single hops' barriers and rates shouldn't be taken for those of long-range diffusion. No solution energy was checked.", "known_errors": "Sites differ, so in nitrides and carbides a case's mean solution energy has a standard error of about 0.24 eV (34% of its typical size), and its mean barrier one of 0.23 eV (18%). In other hosts those are 0.16 eV (26%) and 0.18 eV (16%). A missed path leaves a barrier too high, and a missed site leaves a solution energy too high and usually its barrier too low. A settling of the glass that no run exposed counts as binding, and leaves a solution energy too low. The later rounds of the search lowered the first round's top by over 0.1 eV in 161 of 791 voids. In 5% of hops the motion across the top is chiefly the host's, so the barrier of the guest's own step may differ. In 15 cases, a search twice as hard from another seed moved 90 solution energies by a mean of 0.24 eV (31% of their mean size): 22 down and 14 up by over 0.1 eV, and at worst by 2.0. It moved 88 barriers by a mean of 0.29 eV (22% of their mean size): 22 down and 24 up by over 0.1 eV, and at worst by 2.5. It moved those 15 cases' mean barriers by a mean of 0.16 eV (12% of their mean size). Going from the one k-point to the mesh moved 1309 barriers of voids and vacancies by a mean of 0.05 eV (5% of their mean size), and a 3×3×3 mesh then moved 16 voids' barriers by a mean of 0.02 eV (1% of their mean size). VASP's r²SCAN, on the same structures, differed from 23 barriers by a mean of 0.005 eV (0.5% of their mean size). The test of a top's order left 13 voids' barriers unchanged, 12 of them in metallic glasses. Three more, in trial cells of nitrides, gave no comparison, as the repeat found a lower start. No larger cell was tried.", "the_host": {"cells": "3 periodic cells with no surface, chosen from four or five for a low energy and no strong Bragg peak, though so small a cell can be partly ordered or demixed. Learned potentials quenched them from the melt (NEP89, under 1 GPa, at about 100 and 400 K/ps; PET-MAD-S 1.6 at about 200 K/ps), with springs to keep hot anions from pairing. The learned PET-MAD-S 1.6 annealed each briefly and kept whichever of 560 or more local disturbances, swaps of unlike atoms among them, lowered it, and r²SCAN relaxed it to about zero stress. Such a glass can still settle further, and a deposited film can be more porous, less pure or crystalline.", "atoms_in_a_cell": {"N": 60, "Si": 10, "Ti": 50}, "in_r²SCAN_without_spin": {"density_g_cm3": 4.37, "one_cell's_rough_bulk_modulus_GPa": 180, "states_at_the_Fermi_level_per_eV_and_atom": 0.34, "mean_Bader_charges_e": {"N": -1.82, "Si": 1.97, "Ti": 1.79}}}, "over_the_voids": {"solution_energy_eV": {"count": 6, "mean": {"r²SCAN": 0.81, "PBEsol": 0.35, "RPBE": 1.08}, "r²SCAN's_range": [-0.09, 1.5], "r²SCAN's_standard_error": 0.22, "methods'_agreement_beyond_0.05_eV": {"on_each_member's_sign": {"agree": 5, "disagree": 1}, "on_each_pair's_order": {"agree": 12, "disagree": 1, "too_close_to_tell": 2}}}, "barrier_eV": {"count": 6, "mean": {"r²SCAN": 2.33, "PBEsol": 2.1, "RPBE": 2.08}, "r²SCAN's_range": [1.11, 3.57], "r²SCAN's_standard_error": 0.41, "methods'_agreement_beyond_0.05_eV": {"on_each_member's_sign": {"agree": 6, "disagree": 0}, "on_each_pair's_order": {"agree": 14, "disagree": 0, "too_close_to_tell": 1}}}, "top_over_the_element_eV": {"count": 6, "mean": {"r²SCAN": 3.14, "PBEsol": 2.44, "RPBE": 3.16}, "r²SCAN's_range": [4.65], "r²SCAN's_standard_error": 0.53, "methods'_agreement_beyond_0.05_eV": {"on_each_member's_sign": {"agree": 6, "disagree": 0}, "on_each_pair's_order": {"agree": 14, "disagree": 1}}}}, "voids": [{"cell": 1, "solution_energy_eV": {"r²SCAN": 0.98, "PBEsol": 0.47, "RPBE": 1.36}, "barrier_eV": {"r²SCAN": 2.56, "PBEsol": 2.45, "RPBE": 2.27}, "top_over_the_element_eV": {"r²SCAN": 3.54, "PBEsol": 2.92, "RPBE": 3.63}, "end_over_start_eV": {"r²SCAN": 2.19, "PBEsol": 2.22, "RPBE": 1.92}, "log10_of_the_hop's_rate_per_s": {"100 °C": {"r²SCAN": -21.7, "PBEsol": -20.2, "RPBE": -17.7, "spread": 4.0}, "400 °C": {"r²SCAN": -6.0, "PBEsol": -5.2, "RPBE": -3.8, "spread": 2.2}}, "in_r²SCAN": {"start's_distance_from_the_void_Å": 1.4, "at_the_start": {"neighbours": {"N": {"count": 1, "shortest_Å": 2.43, "mean_Å": 2.43}, "Ti": {"count": 4, "shortest_Å": 2.78, "mean_Å": 3.15}}, "charge_e": -0.03, "volume_Å³": 28.7, "moment_μB": 0.0, "cell's_moment_μB": 1.1, "atoms_near": "N 0.51 0.87 2.21; Ti -0.25 -2.63 -0.86; N 1.00 -1.56 -2.19; N -0.26 2.43 -1.92; Ti 1.48 2.56 -1.01; Si 1.95 -0.03 2.47; N 2.68 0.85 -1.59; Ti -1.99 1.40 -2.22; N -3.19 0.57 -0.82; Ti -2.81 -1.25 -1.47; Ti -2.06 -1.95 1.98; N -2.59 -0.06 2.34; Si 2.37 -0.53 -2.54; Ti -0.84 0.13 3.43; N -1.87 2.80 1.13; N 2.05 -1.76 2.31; N 3.22 0.49 1.45"}, "host_atoms_displaced_over_1_Å_at_the_start": {"N": 4, "Ti": 2}, "rise_in_the_cell's_pressure_on_insertion_GPa": -0.06, "estimated_change_at_a_relaxed_volume_eV": {"solution_energy": 0.0, "barrier": -0.18}, "at_the_top": {"neighbours": {"N": {"count": 1, "shortest_Å": 2.08, "mean_Å": 2.08}, "Ti": {"count": 4, "shortest_Å": 2.53, "mean_Å": 2.7}}, "charge_e": 0.04, "volume_Å³": 28.7, "moment_μB": 0.0, "cell's_moment_μB": 0.6, "atoms_near": "N 1.61 -1.32 -0.16; Ti -1.70 1.86 -0.24; N 0.25 2.59 0.28; Ti 0.17 -2.52 1.02; Ti -2.47 -1.08 0.53; Ti 1.21 -1.20 -2.21; Si 3.01 -0.29 -0.44; N -2.77 0.84 1.13; Si -1.37 -1.65 -2.40; N 2.61 0.40 -1.94; N 3.14 1.12 0.51; N -1.49 -3.07 0.06"}, "moving_most_across_the_top": "the guest", "at_the_end": {"neighbours": {"N": {"count": 1, "shortest_Å": 2.27, "mean_Å": 2.27}, "Si": {"count": 1, "shortest_Å": 2.54, "mean_Å": 2.54}, "Ti": {"count": 5, "shortest_Å": 2.51, "mean_Å": 2.8}}, "charge_e": -0.29, "volume_Å³": 27.1, "moment_μB": 0.0}, "jump_Å": 2.95, "neighbours_left_behind": 2, "other_atoms_that_moved_over_1_Å": ["N 2.4", "Si 1.5", "Ti 1.1"], "band": [[0.0, 0.0], [0.2, 0.24], [0.1, 1.27], [0.2, 1.22], [0.5, 0.89], [2.1, 2.43], [3.0, 2.04]], "band's_warnings": ["neb_end_point"], "other_bands'_tops_eV": ["4.41 (unfinished)", "4.50 (unfinished)"], "moved_with_spin": false, "rise_in_the_cell's_pressure_from_start_to_top_GPa": 2.88}}, {"cell": 1, "solution_energy_eV": {"r²SCAN": 1.09, "PBEsol": 0.49, "RPBE": 1.51}, "barrier_eV": {"r²SCAN": 3.57, "PBEsol": 3.1, "RPBE": 3.1}, "top_over_the_element_eV": {"r²SCAN": 4.65, "PBEsol": 3.59, "RPBE": 4.61}, "end_over_start_eV": {"r²SCAN": 2.61, "PBEsol": 2.04, "RPBE": 2.03}, "log10_of_the_hop's_rate_per_s": {"100 °C": {"r²SCAN": -35.3, "PBEsol": -29.0, "RPBE": -29.0, "spread": 6.3}, "400 °C": {"r²SCAN": -13.6, "PBEsol": -10.1, "RPBE": -10.1, "spread": 3.5}}, "in_r²SCAN": {"start's_distance_from_the_void_Å": 1.0, "at_the_start": {"neighbours": {"N": {"count": 2, "shortest_Å": 2.47, "mean_Å": 2.47}, "Ti": {"count": 6, "shortest_Å": 2.74, "mean_Å": 3.04}}, "charge_e": 0.39, "volume_Å³": 22.4, "moment_μB": 0.0, "cell's_moment_μB": 0.5}, "host_atoms_displaced_over_1_Å_at_the_start": {"N": 1, "Ti": 1}, "rise_in_the_cell's_pressure_on_insertion_GPa": -0.04, "estimated_change_at_a_relaxed_volume_eV": {"solution_energy": 0.0, "barrier": -0.13}, "at_the_top": {"neighbours": {"N": {"count": 3, "shortest_Å": 2.17, "mean_Å": 2.25}, "Ti": {"count": 5, "shortest_Å": 2.76, "mean_Å": 3.05}}, "charge_e": 0.65, "volume_Å³": 24.0, "moment_μB": 0.0, "cell's_moment_μB": 1.4, "atoms_near": "N -1.62 0.53 1.34; N 1.36 1.57 0.68; N -1.50 -1.72 -0.78; Ti 2.32 1.02 -1.10; Si -0.41 -1.94 -2.19; N -2.41 0.91 -1.49; Ti 2.51 0.23 1.63; Ti -2.21 -1.77 1.08; Ti 1.93 -2.27 -1.06; Ti -3.30 0.32 0.08; Si -1.50 2.22 1.97; N 2.54 -0.69 -2.20; N 1.63 -2.93 0.80; N -0.42 -0.67 -3.43"}, "moving_most_across_the_top": "the guest", "at_the_end": {"neighbours": {"N": {"count": 2, "shortest_Å": 2.32, "mean_Å": 2.42}, "Ti": {"count": 4, "shortest_Å": 2.66, "mean_Å": 2.85}}, "charge_e": 0.15, "volume_Å³": 23.4, "moment_μB": 0.0}, "jump_Å": 3.86, "neighbours_left_behind": 5, "other_atoms_that_moved_over_1_Å": ["Ti 2.2", "N 1.9", "N 1.3", "Ti 1.2"], "band": [[0.0, 0.0], [0.3, 0.89], [0.7, 0.83], [1.6, 1.53], [1.6, 1.42], [1.6, 2.41], [1.9, 2.56], [2.4, 3.46], [3.6, 2.74], [3.9, 2.64], [3.9, 2.48]], "other_bands'_tops_eV": ["5.78", "2.74 (to no well)", "5.35 (to no well)", "5.94 (unfinished)"], "moved_with_spin": false, "rise_in_the_cell's_pressure_from_start_to_top_GPa": 2.4}}, {"cell": 2, "solution_energy_eV": {"r²SCAN": -0.09, "PBEsol": -0.73, "RPBE": 0.19}, "barrier_eV": {"r²SCAN": 1.32, "PBEsol": 1.17, "RPBE": 1.13}, "top_over_the_element_eV": {"PBEsol": 0.44, "RPBE": 1.32}, "end_over_start_eV": {"r²SCAN": 0.31, "PBEsol": 0.28, "RPBE": 0.22}, "log10_of_the_hop's_rate_per_s": {"100 °C": {"r²SCAN": -5.0, "PBEsol": -3.0, "RPBE": -2.4, "spread": 2.6}, "400 °C": {"r²SCAN": 3.2, "PBEsol": 4.4, "RPBE": 4.7, "spread": 1.5}}, "in_r²SCAN": {"start's_distance_from_the_void_Å": 0.8, "at_the_start": {"neighbours": {"N": {"count": 2, "shortest_Å": 2.26, "mean_Å": 2.32}, "Si": {"count": 1, "shortest_Å": 2.66, "mean_Å": 2.66}, "Ti": {"count": 4, "shortest_Å": 2.72, "mean_Å": 3.16}}, "charge_e": 0.53, "volume_Å³": 23.1, "moment_μB": 0.0, "atoms_near": "N 1.12 -1.96 0.18; N -1.11 -1.04 -1.82; Si 1.47 1.33 -1.78; Ti -1.02 -2.52 -0.08; N -0.06 1.85 -2.45; Ti 0.29 3.05 0.65; Si -2.95 1.05 -0.19; N 1.99 2.51 -0.67; N 2.66 0.04 2.00; Ti 2.79 1.67 0.82; N -2.11 2.68 -0.16; Ti 1.27 0.99 3.03; Ti 3.09 -1.42 0.66; Ti -1.54 0.59 -3.11; N 0.30 -0.73 3.48"}, "host_atoms_displaced_over_1_Å_at_the_start": {"N": 2, "Si": 1, "Ti": 1}, "rise_in_the_cell's_pressure_on_insertion_GPa": 0.8, "estimated_change_at_a_relaxed_volume_eV": {"solution_energy": -0.01, "barrier": -0.01}, "at_the_top": {"neighbours": {"N": {"count": 1, "shortest_Å": 2.34, "mean_Å": 2.34}, "Si": {"count": 1, "shortest_Å": 2.68, "mean_Å": 2.68}, "Ti": {"count": 3, "shortest_Å": 2.88, "mean_Å": 3.02}}, "charge_e": 0.24, "volume_Å³": 27.0, "moment_μB": 0.0}, "moving_most_across_the_top": "the guest", "at_the_end": {"neighbours": {"N": {"count": 1, "shortest_Å": 2.23, "mean_Å": 2.23}, "Si": {"count": 2, "shortest_Å": 2.53, "mean_Å": 2.61}, "Ti": {"count": 4, "shortest_Å": 2.93, "mean_Å": 3.12}}, "charge_e": null, "moment_μB": 0.1, "cell's_moment_μB": 0.5}, "jump_Å": 2.92, "neighbours_left_behind": 7, "other_atoms_that_moved_over_1_Å": ["Si 2.4"], "band": [[0.0, 0.0], [0.1, 0.3], [0.2, 0.43], [0.3, 0.41], [0.7, 0.58], [1.2, 1.05], [1.8, 1.31], [2.3, 1.15], [2.6, 0.9], [2.9, 0.29]], "other_bands'_tops_eV": ["2.28", "1.64 (to no well)", "2.06 (unfinished)"], "moved_with_spin": false, "rise_in_the_cell's_pressure_from_start_to_top_GPa": 0.2}}, {"cell": 2, "doubts": ["Some of these results are doubtful; see the notes after them."], "solution_energy_eV": {"r²SCAN": 0.77, "PBEsol": 0.38, "RPBE": 0.91}, "barrier_eV": {"r²SCAN": 1.11, "PBEsol": 0.92, "RPBE": 1.18}, "top_over_the_element_eV": {"r²SCAN": 1.88, "PBEsol": 1.3, "RPBE": 2.09}, "end_over_start_eV": {"r²SCAN": 0.62, "PBEsol": 0.51, "RPBE": 0.67}, "log10_of_the_hop's_rate_per_s": {"100 °C": {"r²SCAN": -2.1, "PBEsol": 0.5, "RPBE": -3.0, "spread": 3.5}, "400 °C": {"r²SCAN": 4.8, "PBEsol": 6.3, "RPBE": 4.3, "spread": 2.0}}, "host_settled_by_eV": {"r²SCAN": 4.28}, "in_r²SCAN": {"start's_distance_from_the_void_Å": 3.4, "at_the_start": {"neighbours": {"N": {"count": 1, "shortest_Å": 2.27, "mean_Å": 2.27}, "Si": {"count": 1, "shortest_Å": 2.93, "mean_Å": 2.93}, "Ti": {"count": 7, "shortest_Å": 2.82, "mean_Å": 3.16}}, "charge_e": 0.44, "volume_Å³": 24.0, "moment_μB": 0.0, "atoms_near": "N 2.25 -0.06 0.24; N -0.80 -2.46 -0.01; Ti -0.54 -2.02 1.89; N 1.30 -2.04 -1.61; Si -2.74 -0.06 -1.04; N 0.84 2.92 0.44; Ti 1.19 -0.54 -2.84; Ti 2.50 1.84 0.40; Ti 2.26 -1.43 1.65; N -2.04 -0.88 2.36; Ti 0.51 2.78 -1.59; Ti -0.65 -2.46 -2.05; N 0.78 1.34 -2.93; Ti -1.17 0.94 -3.03; N -1.50 2.50 -1.80; Si -3.29 -0.58 1.21"}, "host_atoms_displaced_over_1_Å_at_the_start": {"N": 8, "Si": 2, "Ti": 6}, "rise_in_the_cell's_pressure_on_insertion_GPa": 1.1, "estimated_change_at_a_relaxed_volume_eV": {"solution_energy": 0.04, "barrier": 0.0}, "at_the_top": {"neighbours": {"N": {"count": 1, "shortest_Å": 2.1, "mean_Å": 2.1}, "Si": {"count": 2, "shortest_Å": 2.47, "mean_Å": 2.62}, "Ti": {"count": 4, "shortest_Å": 2.75, "mean_Å": 3.11}}, "charge_e": 0.23, "volume_Å³": 25.2, "moment_μB": 0.0, "cell's_moment_μB": 0.4, "atoms_near": "N 0.52 -1.94 0.61; Si -1.21 2.15 -0.07; Ti 0.49 -2.17 -1.61; Si -2.13 -0.19 1.76; N -0.39 2.55 -1.51; N -0.85 -0.44 2.93; Ti 0.65 -1.63 2.56; Ti -0.03 1.03 -3.05; N 2.46 -1.78 -1.19; N 0.61 -0.90 -3.18; Ti 2.35 -0.30 -2.42; Si -2.05 -2.01 -1.86; N 3.34 0.22 0.68; N -2.81 1.85 -0.63; N 1.84 1.56 -2.56"}, "moving_most_across_the_top": "the guest", "at_the_end": {"neighbours": {"N": {"count": 1, "shortest_Å": 2.2, "mean_Å": 2.2}, "Si": {"count": 3, "shortest_Å": 2.47, "mean_Å": 2.57}, "Ti": {"count": 3, "shortest_Å": 2.71, "mean_Å": 3.08}}, "charge_e": 0.23, "volume_Å³": 23.6, "moment_μB": 0.0}, "jump_Å": 2.15, "neighbours_left_behind": 5, "other_atoms_that_moved_over_1_Å": ["Si 2.0"], "band": [[0.0, 0.0], [0.1, 0.28], [0.1, 0.7], [0.2, 0.5], [0.3, 0.44], [1.2], [2.1, 0.72]], "other_bands'_tops_eV": ["1.95", "2.24 (unfinished)"], "moved_with_spin": false, "rise_in_the_cell's_pressure_from_start_to_top_GPa": 0.13}, "notes_on_the_results": {"doubts": ["The host settled by 4.3 eV around this guest, so its cell is no longer quite the one that other guests met."]}}, {"cell": 3, "solution_energy_eV": {"r²SCAN": 0.65, "PBEsol": 0.39, "RPBE": 0.97}, "barrier_eV": {"r²SCAN": 3.33, "PBEsol": 2.96, "RPBE": 2.9}, "top_over_the_element_eV": {"r²SCAN": 3.98, "PBEsol": 3.35, "RPBE": 3.87}, "end_over_start_eV": {"r²SCAN": 2.51, "PBEsol": 2.25, "RPBE": 2.14}, "log10_of_the_hop's_rate_per_s": {"100 °C": {"r²SCAN": -32.1, "PBEsol": -27.1, "RPBE": -26.2, "spread": 5.9}, "400 °C": {"r²SCAN": -11.8, "PBEsol": -9.0, "RPBE": -8.5, "spread": 3.3}}, "in_r²SCAN": {"start's_distance_from_the_void_Å": 1.4, "at_the_start": {"neighbours": {"Ti": {"count": 7, "shortest_Å": 2.59, "mean_Å": 2.87}}, "charge_e": -0.87, "volume_Å³": 27.7, "moment_μB": 0.0, "atoms_near": "Ti 1.20 2.03 1.07; N -1.06 -0.78 2.26; Ti -0.83 -1.24 -2.18; Ti -1.15 -2.31 1.06; Ti -0.03 1.97 -2.07; Ti 2.79 0.29 -0.99; Ti 1.00 -2.85 -0.53; N -0.89 2.19 2.02; N -0.99 -2.83 -0.88; N 1.66 0.16 2.69; Ti 2.29 -1.46 1.69; N 1.03 -1.95 -2.41; Si -1.21 0.78 2.95; N 0.65 -2.79 1.66; N 2.01 1.63 -2.29; N 0.83 3.39 -0.54"}, "host_atoms_displaced_over_1_Å_at_the_start": {"N": 1}, "rise_in_the_cell's_pressure_on_insertion_GPa": 1.63, "estimated_change_at_a_relaxed_volume_eV": {"solution_energy": -0.07, "barrier": -0.2}, "at_the_top": {"neighbours": {"N": {"count": 1, "shortest_Å": 2.08, "mean_Å": 2.08}, "Ti": {"count": 6, "shortest_Å": 2.49, "mean_Å": 2.84}}, "charge_e": -0.6, "volume_Å³": 30.1, "moment_μB": 0.0, "cell's_moment_μB": 0.4, "atoms_near": "N -0.29 2.03 0.32; Ti 0.21 -2.48 -0.16; Ti 1.75 1.80 -0.02; Ti -2.14 -0.37 -1.66; N -2.05 -1.89 -0.40; Ti 2.58 -0.61 -1.49; Ti -2.60 -1.04 1.41; Ti -2.27 2.12 0.53; N -2.40 0.76 2.01; N 2.10 -2.68 -0.36; Ti -0.30 3.40 -1.10"}, "moving_most_across_the_top": "the guest", "at_the_end": {"neighbours": {"N": {"count": 1, "shortest_Å": 2.25, "mean_Å": 2.25}, "Ti": {"count": 8, "shortest_Å": 2.51, "mean_Å": 2.8}}, "charge_e": -0.99, "volume_Å³": 27.2, "moment_μB": 0.0, "cell's_moment_μB": 0.1}, "jump_Å": 3.35, "neighbours_left_behind": 5, "other_atoms_that_moved_over_1_Å": ["N 3.0", "Ti 1.5", "N 1.1", "Ti 1.1", "Si 1.1"], "band": [[0.0, 0.0], [0.1, 1.51], [0.1, 1.35], [0.1, 1.43], [0.1, 1.47], [0.1, 1.31], [0.1, 1.21], [0.2, 1.1], [1.0, 1.54], [2.3, 3.31], [3.4, 2.52]], "other_bands'_tops_eV": ["5.03", "5.22 (unfinished)"], "moved_with_spin": false, "rise_in_the_cell's_pressure_from_start_to_top_GPa": 1.7}}, {"cell": 3, "solution_energy_eV": {"r²SCAN": 1.5, "PBEsol": 1.08, "RPBE": 1.51}, "barrier_eV": {"r²SCAN": 2.08, "PBEsol": 1.98, "RPBE": 1.93}, "top_over_the_element_eV": {"r²SCAN": 3.58, "PBEsol": 3.07, "RPBE": 3.44}, "end_over_start_eV": {"r²SCAN": 0.66, "PBEsol": 0.73, "RPBE": 0.71}, "log10_of_the_hop's_rate_per_s": {"100 °C": {"r²SCAN": -15.2, "PBEsol": -13.9, "RPBE": -13.2, "spread": 2.0}, "400 °C": {"r²SCAN": -2.4, "PBEsol": -1.7, "RPBE": -1.3, "spread": 1.1}}, "in_r²SCAN": {"start's_distance_from_the_void_Å": 1.3, "at_the_start": {"neighbours": {"N": {"count": 2, "shortest_Å": 2.31, "mean_Å": 2.4}, "Si": {"count": 1, "shortest_Å": 2.88, "mean_Å": 2.88}, "Ti": {"count": 5, "shortest_Å": 2.75, "mean_Å": 2.92}}, "charge_e": null, "moment_μB": 0.0}, "host_atoms_displaced_over_1_Å_at_the_start": {"N": 1, "Si": 1}, "rise_in_the_cell's_pressure_on_insertion_GPa": 2.18, "estimated_change_at_a_relaxed_volume_eV": {"solution_energy": -0.12, "barrier": -0.04}, "at_the_top": {"neighbours": {"N": {"count": 1, "shortest_Å": 2.28, "mean_Å": 2.28}, "Si": {"count": 1, "shortest_Å": 2.73, "mean_Å": 2.73}, "Ti": {"count": 4, "shortest_Å": 2.79, "mean_Å": 2.83}}, "charge_e": null, "moment_μB": 0.0, "atoms_near": "N 0.26 1.88 1.26; N 0.85 -1.81 -1.74; Si 1.22 -0.30 -2.42; Ti 2.29 1.14 1.10; Ti -2.39 -0.73 1.31; N -2.37 -1.44 -0.53; Ti 1.97 -2.04 -0.08; Ti -2.44 0.29 -1.50; N -2.51 1.47 0.49; N 2.51 -0.69 1.51; Si -1.41 1.98 1.80; N 0.02 0.74 -3.08; Ti 0.65 3.43 -0.13; Ti -0.23 -2.80 2.09; N -1.97 0.68 2.87"}, "moving_most_across_the_top": "the guest", "at_the_end": {"neighbours": {"N": {"count": 2, "shortest_Å": 2.19, "mean_Å": 2.29}, "Ti": {"count": 7, "shortest_Å": 2.6, "mean_Å": 2.97}}, "charge_e": 0.0, "volume_Å³": 22.7, "moment_μB": 0.0, "cell's_moment_μB": 1.0}, "jump_Å": 3.21, "neighbours_left_behind": 6, "other_atoms_that_moved_over_1_Å": ["N 2.1", "N 2.1", "Ti 1.8", "Si 1.7", "Si 1.5"], "band": [[0.0, 0.0], [0.0, 0.58], [0.1, 0.9], [0.1, 1.25], [1.0, 1.99], [1.6, 1.52], [1.7, 1.1], [1.7, 1.47], [1.9, 1.67], [2.2, 1.25], [3.2, 0.65]], "other_bands'_tops_eV": ["4.01 (unfinished)", "4.06 (unfinished)"], "moved_with_spin": false, "rise_in_the_cell's_pressure_from_start_to_top_GPa": 0.35}}], "run_times": ["a search for paths on the learned potential PET-MAD-S 1.6 (121 atoms): 5,850 s on 16 vCPUs (AMD EPYC).", "r²SCAN relaxations and elastic bands in our DFT code, for a guest in a void, 13 runs (121 atoms): 23 to 202 s each on one H100.", "searches for saddles and their ends with a learned potential, and not DFT, 6 runs (121 atoms): 10 to 124 s each on one shared H100.", "searches for lower electronic states, and single points in r²SCAN, PBEsol and RPBE, in our DFT code, 8 runs (120 to 121 atoms): 41 to 196 s each on one H100.", "r²SCAN relaxation of an element's crystal in our DFT code (2 atoms): 33 s on 8 vCPUs (AMD EPYC).", "PBEsol relaxation of an element's crystal in our DFT code (2 atoms): 26 s on 8 vCPUs (AMD EPYC).", "RPBE relaxation of an element's crystal in our DFT code (2 atoms): 28 s on 8 vCPUs (AMD EPYC).", "searches for lower electronic states, and single points in r²SCAN, PBEsol and RPBE, in our DFT code, 2 runs (120 atoms): 40 to 43 s each on one H200."]}